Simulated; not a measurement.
{"formula": "PdN2F3", "space_group": "C2/m", "property": "dielectric response", "method": {"name": "r²SCAN+rVV10 finite displacements for the vibrations and the Born charges, by forces and Berry phases, and HSE06 perturbation theory for the electronic permittivity, at 0 K, in its magnetic order and averaged over that order's domains", "program": "dft", "known_error": "In our tests of this method on magnetic insulators in which HSE06 gave a value, most of them with a U, the electronic permittivity was typically 5% from the measured one (12 crystals, whose mean errors reached 10%), and the static one typically 7% (15, many measured at room temperature, whose mean errors reached 21%), but no tested crystal was made of layers or chains or had a moment on a 4d or 5d metal."}, "notes": ["Perturbation theory here doesn't take r²SCAN with spin, so the electronic permittivity is HSE06's, on the same structure.", "The indices and the reflectance, at normal incidence, hold well below the gap and above the vibrations, and the polarisability is by Clausius and Mossotti's relation. A single permittivity is a mean over directions, and the single index and the reflectance follow from the mean electronic permittivity. The principal indices are listed lowest first, and the birefringence is their spread.", "Tensors have x along a and y in the plane of a and b, and a Born tensor is that of the atom at its site's listed position, with a row for each direction of the field. An element's sites are numbered in the structure's order.", "The listed frequencies are harmonic, at Γ and transverse, with each degenerate set given once. Stability away from Γ wasn't calculated.", "The remaining notes are on the crystal's structure and ground state.", "Without a U, the gap in r²SCAN+rVV10 of a compound with moments on an open d shell can be several times too narrow.", "r²SCAN+rVV10 can choose the wrong magnetic order, or give one to a crystal that really has none."], "caution": "Some of these results are doubtful; see the notes after them.", "values": {"static_permittivity": 4.25, "electronic_permittivity": 3.3, "ionic_permittivity": 0.95, "refractive_index": 1.82, "principal_refractive_indices": [1.564, 1.674, 2.156], "birefringence": 0.592, "reflectance_below_the_gap": 0.084, "electronic_polarisability_Å3_per_formula_unit": 8.96, "static_permittivity_tensor": [[2.96, 0, 0.29], [0, 6.02, 0], [0.29, 0, 3.77]], "electronic_permittivity_tensor": [[2.52, 0, 0.15], [0, 4.65, 0], [0.15, 0, 2.73]], "born_charges_e": [{"site": "Pd", "mean": 2.73, "tensor": [[1.63, 0, 0.14], [0, 3.51, 0], [0.12, 0, 3.05]]}, {"site": "N1", "mean": 0.03, "tensor": [[-0.17, 0, -0.16], [0, 0, 0], [0, 0, 0.27]]}, {"site": "N2", "mean": 0.13, "tensor": [[0.18, 0, 0.01], [0, 0.15, 0], [-0.15, 0, 0.06]]}, {"site": "F1", "mean": -0.91, "tensor": [[-0.86, 0, -0.04], [0, -0.4, 0], [-0.26, 0, -1.48]]}, {"site": "F2", "mean": -0.71, "tensor": [[-0.37, 0, 0.06], [0, -0.28, 0], [0.35, 0, -1.5]]}, {"site": "F3", "mean": -1.27, "tensor": [[-0.41, 0, -0.01], [0, -2.99, 0], [-0.05, 0, -0.4]]}], "infrared_active_frequencies_cm-1": [114, 117, 145, 155, 171, 185, 220, 225, 268, 276, 398, 486, 523, 616, 2405], "permittivity_that_each_adds": [0.04, 0.01, 0.02, 0.0, 0.07, 0.03, 0.0, 0.01, 0.02, 0.04, 0.14, 0.07, 0.4, 0.1, 0.0], "other_optical_frequencies_cm-1": [64, 72, 106, 126, 152, 155, 169, 201, 214, 242, 252, 253, 282, 368, 474, 523, 628, 2405], "highest_polar_longitudinal_frequency_cm-1": 2406}, "structure": {"cell": {"a": 11.88, "b": 4.107, "c": 7.841, "beta": 115.25}, "sites": [["Pd", "4i", 0.114, 0, 0.1948], ["N", "4i", 0.306, 0, 0.2814], ["N", "4i", 0.4047, 0, 0.3118], ["F", "4i", 0.08, 0, 0.9237], ["F", "4i", 0.1328, 0, 0.4442], ["F", "4i", 0.3858, 0, 0.8142]], "relaxed_in": "r²SCAN+rVV10", "starting_structure": "a calculated one from the Alexandria database"}, "ground_state": {"method": "r²SCAN+rVV10", "program": "dft", "energy_above_hull_meV_per_atom": 111, "magnetic_order": "antiferromagnetic"}, "notes_on_the_results": {"notes": ["Of the 0.95 that the ions add to the mean permittivity, 0.40 comes from the vibration at 523 cm⁻¹ (kinetic energy 85% F and 15% Pd), 0.14 from that at 398 cm⁻¹ (71% F and 26% Pd) and 0.10 from that at 616 cm⁻¹ (82% F and 18% Pd). The polar vibrations' mean frequency, weighted by what each adds and taken over inverse squares, is 319 cm⁻¹. That leaves out those under 117 cm⁻¹, which together add only 0.04.", "The lowest optical vibration's kinetic energy is 43% Pd, 42% F and 15% N, and the highest one's 100% N.", "Where the gap without exact exchange is narrow or closed, as it is here, HSE06's electronic permittivity can be far off.", "Whether it has a gap depends on its magnetic state, since it is a metal in at least one other that was tried.", "The structure's symmetry forbids piezoelectricity.", "For comparison, the crystal was relaxed again and calculated wholly in PBEsol, with a U of 3.5 eV on Pd, without dispersion forces. Its volume there is 12.3% larger. Its gap on the k-mesh is then 1.02 eV. That gives a mean electronic permittivity of 4.69 and a static one of 5.68, with the lowest vibration at 47 cm⁻¹. That relaxation, and any run in PBEsol with phonons or Berry phases, count in this record's times, but not in its values.", "The remaining notes are on the crystal's structure and ground state.", "The crystal's relaxation began in space group P-1 with 12 atoms in the primitive cell, and ended within 0.03 Å of the higher symmetry of space group C2/m."]}, "run_times": {"this_property": ["r²SCAN+rVV10 finite-difference Γ-point phonons with their ground state (24 atoms, 80 k-points, spin-polarised): 7.3 min on 16 vCPUs (AMD EPYC).", "r²SCAN+rVV10 single point with Berry-phase polarisation, 37 runs (24 atoms, 150 k-points, spin-polarised): 24 s to 2.4 min each on 16 vCPUs, summing to 49 min.", "HSE06 single point (24 atoms, 36 k-points, spin-polarised): 70 s on 16 vCPUs (Intel Xeon).", "HSE06 DFPT permittivity and Born charges with their ground state (24 atoms, 36 k-points, further k-points of its own for the field's response, spin-polarised): 20 min on 32 vCPUs (Intel Xeon).", "PBEsol+U single point, 2 runs (24 atoms, 36 k-points, spin-polarised): 8 s each on 16 vCPUs (Intel Xeon).", "PBEsol+U single point, 2 runs (24 atoms, 18 k-points, spin-polarised, light settings): 15 to 22 s each on 4 vCPUs (Intel Xeon).", "PBEsol+U search for the lowest filling of the orbitals, 2 runs (24 atoms, spin-polarised, light settings): 19 s (12 k-points) and 21 s (8 k-points) on 4 vCPUs (Intel Xeon).", "PBEsol+U relaxation, 3 runs (24 atoms, spin-polarised): from 21 s (36 k-points, 2 steps) to 53 s (36 k-points, 13 steps) on 16 vCPUs (Intel Xeon), summing to 1.9 min.", "PBEsol+U single point with band energies, 2 runs (24 atoms, 112 k-points, spin-polarised): 25 s (bands at 107 k-points) and 33 s (bands at 45 k-points) on 16 vCPUs.", "PBEsol+U DFPT Γ-point phonons, permittivity and Born charges with their ground state (24 atoms, 72 k-points, further k-points of its own for the field's response, spin-polarised): 5.3 min on 16 vCPUs (AMD EPYC).", "Together these used 28 vCPU-hours."]}}